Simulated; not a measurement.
{"formula": "TmZrSb", "space_group": "I4/mmm", "property": "orbital make-up of the electronic states", "method": {"name": "r²SCAN, with Löwdin's projections of the states", "program": "our DFT code", "known_error": "In our tests on 61 crystals, our DFT code and VASP agreed within 0.05 eV on a centre and 1 point on a share nine times in ten, but another choice of orbitals often changes a share by 10 to 60% of itself, and typically moves a centre by 0.1 eV, or by 0.3 for an early metal's d and 0.7 for a metal's p."}, "notes": ["Our DFT code projects the states on free atoms' orbitals, made orthogonal by Löwdin's method, and our own script averages over energy, so counts and shares are approximate.", "A shell's centre is the mean energy of the middle 80% of its filled states, over all its element's atoms, and its marks are the means around their 10% and 90% points. Its count includes its share of the bonds, so a formally empty shell has one too.", "Energies are from the Fermi level, and states are counted down to −17 eV. A shell may have gaps between its marks, so its centre is a mean and needn't be a level. Weight in a distant band can pull a mark far out, and the centre too.", "Densities of states are of both spins, and are converged to about 5%, except beside narrow peaks and in dips. Those at the Fermi level are averaged over about 0.1 eV, so beside a steep edge they take in its tail.", "The rest of the states lies in shells that aren't named, such as most elements' outer s, or in no orbital, as between the atoms. Most metals' empty p shells aren't projected on, so their neighbours' counts and shares take in part of that weight.", "The d shell of Tm is wide enough to take in part of the neighbours' states, so its weight in the filled states and at the Fermi level can be too high.", "These states are calculated without spin–orbit coupling, which would split Sb 5p.", "The remaining notes are on the crystal's structure and ground state.", "Tm is calculated as trivalent, with its 4f electrons held in the core, so their moment and levels are left out. Its PAW file is pslibrary's, regenerated with an added f projector that was set by agreement with VASP.", "The ground state's values with spin–orbit coupling are our DFT code's without it, plus the changes that VASP finds in r²SCAN, since our DFT code can't add it with our PAW files that hold 4f electrons in the core."], "caution": "The crystal's structure or ground state is in some doubt; see the notes after the results.", "values": {"filled_shells": {"Tm 5d": {"electrons_per_atom": 2.2, "centre_eV": -2.04, "lower_mark_eV": null, "upper_mark_eV": -0.2}, "Zr 4d": {"electrons_per_atom": 3.2, "centre_eV": -1.48, "lower_mark_eV": -4.4, "upper_mark_eV": -0.3}, "Sb 5s": {"electrons_per_atom": 1.4, "centre_eV": -10.09, "lower_mark_eV": -10.6, "upper_mark_eV": -8.8}, "Sb 5p": {"electrons_per_atom": 3.7, "centre_eV": -3.39, "lower_mark_eV": -4.8, "upper_mark_eV": -2.1}}, "states_at_the_fermi_level_per_eV_per_atom": 0.93, "mean_states_per_eV_per_atom_in_ranges_from_the_fermi_level": {"−1.5 to 0 eV": 0.78, "−0.3 to 0 eV": 0.99, "0 to 0.3 eV": 0.73, "0 to 1.5 eV": 0.54}, "shares_at_the_fermi_level_percent": {"Tm 5d": 43, "Zr 4d": 42, "Sb 5p": 3, "the rest": 12}, "states_at_the_fermi_level_per_eV_per_atom_of_its_element": {"Tm 5d": 1.2, "Zr 4d": 1.17, "Sb 5s": 0.011, "Sb 5p": 0.096}}, "structure": {"cell": {"a": 4.247, "c": 16.414}, "sites": [["Tm", "4e", 0, 0, 0.1758], ["Zr", "4c", 0, 0.5, 0], ["Sb", "4e", 0, 0, 0.3648]], "relaxed_in": "r²SCAN", "starting_structure": "a calculated one from the Materials Project"}, "ground_state": {"method": "r²SCAN", "program": "our DFT code", "energy_above_hull_meV_per_atom": 0, "magnetic_order_without_4f_moments": "ferromagnetic", "kind_of_order_is_decided_in_this_method": false}, "notes_on_the_results": {"notes": ["Part of Tm 5d lies far down, among the s bands, which pull its lower mark down to −7.0 eV, so that isn't given as a value.", "Within 1.5 eV of the Fermi level the density of states, per eV and atom and averaged over about 0.1 eV, is highest (1.06) at −0.35 eV. It stays above half of that from −1.28 to +0.53 eV. Within 1.5 eV of the Fermi level it is lowest (0.30) at +0.80 eV.", "The remaining notes are on the crystal's structure and ground state.", "The magnetic order is undecided, since the lowest states are too close to rank with confidence. DFT often gives a metal weak moments, outside its 4f shells, that the real one lacks, so this one's may not be real."]}, "run_times": {"this_property": ["Our DFT code, r²SCAN single point with density of states (6 atoms, 9×9×9 k-mesh, 16×16×16 k-mesh for the density of states, spin-polarised): 46 s on 16 vCPUs (AMD EPYC)."]}}